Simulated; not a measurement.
{"formula": "Rb2MnF6", "space_group": "P6_3mc", "property": "band gap and magnetic moments under pressure", "method": {"name": "r²SCAN+U (U = 1.7 eV on Mn), from cells of slightly less and more volume with the shape and atoms relaxed, at 0 K", "program": "dft", "known_error": "In our tests of r²SCAN on nine mostly stiff crystals without moments, the gap's dE/d ln V was on average 1.0 eV from the measured one and its dE/dP 7 meV per GPa, though a soft crystal's error per GPa can be many times that, and those tests say nothing of a magnet's slopes."}, "notes": ["The remaining notes are on the crystal's structure and ground state.", "In our tests on five chlorides and bromides, the gap in r²SCAN with a U was up to 1.5 eV too narrow. We have tested no fluoride, whose gap may be several eV too narrow.", "r²SCAN+U can choose the wrong magnetic order, or give one to a crystal that really has none."], "caution": "Some of these results are doubtful; see the notes after them.", "values": {"gap_slope_with_pressure_meV_per_GPa": 3.1, "gap_slope_with_log_volume_eV": -0.08, "least_direct_gap_slope_with_log_volume_eV": -0.06, "log_moment_slope_with_log_volume": 0.03, "hydrostatic_bulk_modulus_GPa": 25.6}, "structure": {"cell": {"a": 5.91, "c": 9.6}, "sites": [["Rb", "2a", 0, 0, 0], ["Rb", "2b", "1/3", "2/3", 0.2257], ["Mn", "2b", "1/3", "2/3", 0.8437], ["F", "6c", 0.1857, 0.8143, 0.7387], ["F", "6c", 0.477, 0.523, 0.9543]], "relaxed_in": "r²SCAN+U (U = 1.7 eV on Mn)", "starting_structure": "a measured one from the Crystallography Open Database"}, "ground_state": {"method": "r²SCAN+U", "program": "dft", "energy_above_hull_meV_per_atom": 0, "band_gap_eV": 4.13, "magnetic_order": "ferromagnetic", "kind_of_order_is_decided_in_this_method": false}, "notes_on_the_results": {"notes": ["With 2% less and more volume (steps of 0.02 in ln V), and the shape and atoms relaxed, in the same magnetic order, the pressure changes by +0.54 and −0.48 GPa, which is a bulk modulus of 25.6 GPa. Each 1% of volume changes a by 0.29% and c by 0.42%.", "The r²SCAN+U gap changes by +2 meV when squeezed and by −2 meV when stretched, so dE/d ln V is −0.08 eV and dE/dP is 3.1 meV per GPa.", "The gap stays direct, so the least direct gap has nearly the same slope.", "The integral of the spin density's size, which is 0.37 μB per atom, changes by −0.06% when squeezed and by +0.06% when stretched, so d ln m/d ln V is 0.03. The net moment doesn't change.", "A slope of under 1 eV in the volume is within the method's error, so even its sign is unsure.", "The remaining notes are on the crystal's structure and ground state.", "The magnetic order is undecided, since the lowest states are too close to rank with confidence."]}, "run_times": {"this_property": ["r²SCAN+U relaxation in a fixed cell, 5 runs (18 atoms, 196 k-points, spin-polarised): from 19 s (1 step) to 29 s (3 steps) on 16 vCPUs (AMD EPYC), summing to 1.9 min.", "r²SCAN+U single point with band energies, 3 runs (18 atoms, 196 k-points, bands at 36 k-points, spin-polarised): 18 to 21 s each on 16 vCPUs (AMD EPYC), summing to 59 s.", "Together these used 46 vCPU-minutes."]}}